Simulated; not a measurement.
{"formula": "C3H4N6O4", "space_group": "Pna2_1", "property": "relaxed structure and formation energy", "method": {"name": "r²SCAN+rVV10", "program": "dft", "known_error": "On molecular and organic crystals with hydrogen in our tests, none with a Hubbard U, it put 14 formation energies 0.1 eV per atom below their measured enthalpies, and made volumes 5% too small, on average. Its competing phases and elements may have used any of our builds. Put on one zero, their energies agreed within 0.13 meV per atom in nine of ten, but about one magnetic run in fifty ended in another state."}, "notes": ["The hull is built from a list of measured and predicted phases of these elements, in the same method. Most of those were relaxed by a learned potential and then loosely by DFT, which in a few left the potential's cell as it was.", "The formation energy leaves out zero-point energy, which matters with so much hydrogen, and in our tests those of compounds rich in N–H bonds lay 0.06 to 0.19 eV per atom below their measured enthalpies.", "The cohesive energy is relative to free atoms, and not to free molecules.", "An organic compound can lie far above the hull and still keep, since its bonds change only over high barriers.", "The groups are judged by their atoms' distances, and leave out bonds to metals.", "A label such as C1 counts that element's sites, in the structure's order.", "The formation energy is relative to graphite, H₂ molecules, O₂ molecules and N₂ molecules.", "Our list of phases has no other structure of this formula, so none was compared."], "caution": "Some of these results are doubtful; see the notes after them.", "values": {"formation_energy_eV_per_atom": -0.117, "energy_above_hull_meV_per_atom": 553, "cohesive_energy_eV_per_atom": 4.39, "band_gap_eV": 1.67, "gap_is_direct": false, "least_direct_gap_eV": 1.84, "density_g_per_cm3": 2.0, "volume_Å3_per_atom": 9.17, "magnetic_order": "none", "covalent_groups_of_non_metals_per_formula_unit": {"C3H4N6O4": 1}, "dimensions_of_bonding": 0, "is_polar": true, "nearest_neighbours_Å": {"H–N": 1.01, "O–N": 1.23, "C–N": 1.3}, "neighbours": {"C1": "3 N (1 at 1.30, 1 at 1.39 and 1 at 1.41 Å)", "C2 and C3": "2 N at 1.32 to 1.40 Å and 1 C at 1.42 Å", "H1": "1 N at 1.02 Å, facing 1 N at 2.35 Å (N–H···N 154°)", "H2": "1 N at 1.02 Å, facing 1 O at 2.22 Å (N–H···O 145°)", "H3": "1 N at 1.01 Å, facing 1 O at 2.42 Å (N–H···O 122°)", "H4": "1 N at 1.02 Å, facing 1 N at 2.01 Å (N–H···N 156°)", "O1, O2, O3 and O4": "1 N at 1.23 to 1.24 Å", "N1": "2 H at 1.02 Å (106° apart) and 1 N at 1.40 Å", "N2": "2 C at 1.36 and 1.39 Å and 1 N at 1.40 Å", "N3 and N5": "2 O at 1.23 to 1.24 Å (124° apart) and 1 C at 1.40 to 1.41 Å", "N4": "2 H at 1.01 and 1.02 Å (117° apart) and 1 C at 1.32 Å", "N6": "2 C at 1.30 and 1.34 Å (105° apart)"}, "lowest_mixture_of_other_formulas": [{"formula": "C3H3O3N3", "space_group": "C2/c", "share_of_atoms": 0.549, "formation_energy_eV_per_atom": -0.711, "structure_is_from": "the Materials Project"}, {"formula": "N2", "space_group": "P4_2/mnm", "share_of_atoms": 0.196, "formation_energy_eV_per_atom": -0.047, "structure_is_from": "the Materials Project"}, {"formula": "NH4HCO3", "space_group": "Pccn", "share_of_atoms": 0.196, "formation_energy_eV_per_atom": -0.965, "structure_is_from": "the Materials Project"}, {"formula": "CO2", "space_group": "Pa-3", "share_of_atoms": 0.059, "formation_energy_eV_per_atom": -1.384, "structure_is_from": "the Materials Project"}], "energy_above_that_mixture_meV_per_atom": 553}, "measured": ["The calculation began from the structure of COD 7124689 (doi:10.1039/c6cc03833f).", "Measured: volume 9.60 Å³/atom (150 K, diffraction)."], "structure": {"cell": {"a": 12.544, "b": 9.751, "c": 5.098}, "sites": [["C", "4a", 0.1351, 0.1112, 0], ["C", "4a", 0.1438, 0.2727, 0.302], ["C", "4a", 0.2264, 0.1741, 0.3227], ["H", "4a", 0.0105, 0.327, 0.8102], ["H", "4a", 0.0662, 0.7625, 0.5039], ["H", "4a", 0.0593, 0.4407, 0.3716], ["H", "4a", 0.1761, 0.4272, 0.5524], ["O", "4a", 0.0238, 0.0853, 0.6545], ["O", "4a", 0.125, 0.5819, 0.0075], ["O", "4a", 0.1467, 0.9309, 0.7203], ["O", "4a", 0.2007, 0.7597, 0.191], ["N", "4a", -0.0026, 0.3027, 0.0022], ["N", "4a", 0.0864, 0.2301, 0.0902], ["N", "4a", 0.0997, 0.0375, 0.7787], ["N", "4a", 0.1174, 0.38, 0.4468], ["N", "4a", 0.1947, 0.6712, 0.0165], ["N", "4a", 0.2188, 0.077, 0.1368]], "relaxed_in": "r²SCAN+rVV10", "before_relaxation": {"source": "a measured one from the Crystallography Open Database", "space_group": "Pna2_1", "cell": {"a": 12.734, "b": 9.977, "c": 5.136}, "sites": [["C", "4a", 0.136, 0.112, 0], ["C", "4a", 0.1461, 0.2695, 0.3002], ["C", "4a", 0.2268, 0.1737, 0.3197], ["H", "4a", 0.021, 0.329, 0.8549], ["H", "4a", 0.0501, 0.7526, 0.5089], ["H", "4a", 0.0633, 0.4227, 0.4061], ["H", "4a", 0.159, 0.3991, 0.5786], ["O", "4a", 0.023, 0.0839, 0.6624], ["O", "4a", 0.1261, 0.5824, 0.0008], ["O", "4a", 0.1446, 0.9342, 0.7248], ["O", "4a", 0.1988, 0.7569, 0.1842], ["N", "4a", 0.0013, 0.3017, 0.0036], ["N", "4a", 0.089, 0.2282, 0.0909], ["N", "4a", 0.099, 0.0384, 0.7819], ["N", "4a", 0.1198, 0.3759, 0.4448], ["N", "4a", 0.1945, 0.6707, 0.0112], ["N", "4a", 0.219, 0.0773, 0.1345]]}}, "notes_on_the_results": {"notes": ["DFT reaches this structure both by itself and after a learned potential has taken the relaxation's first steps. No distortion of lower symmetry was looked for, except any that an order of spins or orbitals brings, so the crystal may be unstable against one.", "The strongest bonds, judged by their lengths, form separate C₃H₄O₄N₆ groups, and the shortest contact between those is H–N at 2.01 Å. Between atoms other than H it is O–N at 2.74 Å.", "No moments survive from a start with parallel spins.", "The band gap is indirect, from Γ to a point near k = (0.5, 0.46, 0.38). The least direct gap lies at a point near k = (0.47, 0.5, 0.2). Here k is in the reciprocal axes of the conventional cell.", "In our tests on crystals of molecules, so narrow a gap in r²SCAN+rVV10 was typically 25 to 40% narrower than HSE06's, which may itself be too narrow."]}, "run_times": {"relaxation_and_ground_state": ["The learned potential PET-MAD, first guess at the structure, which DFT may not use (68 atoms): 26 s on 4 vCPUs (AMD EPYC).", "r²SCAN+rVV10 single point, 2 runs (68 atoms, 16 k-points, spin-polarised): 24 to 34 s each on 16 vCPUs (Intel Xeon).", "r²SCAN+rVV10 relaxation, 4 runs (68 atoms): from 23 s (12 k-points, 7 steps) to 59 s (72 k-points, 2 steps) on 16 vCPUs (Intel Xeon), summing to 2.5 min.", "r²SCAN+rVV10 single point with band energies, 3 runs (68 atoms, 16 k-points): from 11 s (bands at 10 k-points) to 28 s (bands at 25 k-points) on 16 vCPUs (Intel Xeon), summing to 62 s.", "Together these used 73 vCPU-minutes."]}}